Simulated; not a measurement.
{"formula": "Li4Au5", "space_group": "I4/mmm", "property": "electric field gradients and quadrupole couplings", "method": {"name": "r²SCAN", "program": "dft", "known_error": "These runs use's own PAW data, which differ from the ground state's."}, "notes": ["The gradients are for atoms at rest. Vzz is the tensor's principal value of largest size. A coupling is the size of eQVzz/h, for the isotope's tabulated quadrupole moment Q (Stone, IAEA, INDC(NDS)-0833, 2021). A site's number counts its element's sites in the structure's order.", "Spin–orbit coupling is left out, which can move the gradients at and beside Au. In our tests it moved some heavy elements' by next to nothing, and Bi's in Bi₂Se₃ by over half."], "caution": "Some of these results are doubtful; see the notes after them.", "values": {"sites": {"Li": {"Vzz_1e21_V_per_m2": 0.07, "asymmetry": 0.72, "isotope": "7Li", "quadrupole_coupling_size_MHz": 0.07, "highest_NQR_line_MHz": 0.038}, "Au1": {"Vzz_1e21_V_per_m2": 38.3, "asymmetry": 0.0, "Vzz_axis": "along c", "isotope": "197Au", "quadrupole_coupling_size_MHz": 507, "highest_NQR_line_MHz": 253}, "Au2": {"Vzz_1e21_V_per_m2": -21.0, "asymmetry": 0.7, "Vzz_axis": "at right angles to c (towards a neighbouring Au)", "isotope": "197Au", "quadrupole_coupling_size_MHz": 278, "highest_NQR_line_MHz": 150}}}, "structure": {"cell": {"a": 8.365, "c": 4.043}, "sites": [["Li", "8h", 0.3325, 0.3325, 0], ["Au", "2a", 0, 0, 0], ["Au", "8i", 0.326, 0, 0]], "relaxed_in": "r²SCAN", "starting_structure": "a calculated one from the Alexandria database"}, "ground_state": {"method": "r²SCAN", "program": "dft", "energy_above_hull_meV_per_atom": 17, "magnetic_order": "none"}, "notes_on_the_results": {"notes": ["By Löwdin's projections in the DFT code, Au1's d orbitals hold 9.76 electrons, and dxy + dx²−y² − (dxz + dyz)/2 − dz² is −0.07, with z along the axis of Vzz; Au2's d orbitals hold 9.81 electrons, and dxy + dx²−y² − (dxz + dyz)/2 − dz² is +0.04, with z along the axis of Vzz. These counts move charge from anions to cations, so they compare only between sites with like neighbours, and to about 0.03 electron. A positive imbalance makes Vzz more positive, but uneven p orbitals, which aren't counted, often outweigh it.", "The gradient at Au1 and Au2 is less sure than the known error says. Those of linear gold(I) were 11 to 38% too small, and those of square-planar gold(III) up to 1.9 mm/s off, most of all where the measured one is near zero.", "At Li, a coarser mesh of k-points may change the gradient by up to a quarter, or by 0.04 × 10²¹ V/m² where it is small."]}, "run_times": {"this_property": ["r²SCAN single point with electric field gradients (9 atoms, 2,880 k-points): 91 s on 4 vCPUs (Intel Xeon).", "r²SCAN single point with electric field gradients on a coarser k-mesh as a check (9 atoms, 1,280 k-points): 17 s on 4 vCPUs (Intel Xeon).", "r²SCAN single point (9 atoms, 648 k-points): 30 s on 4 vCPUs (Intel Xeon).", "Together these used 9.2 vCPU-minutes."]}}